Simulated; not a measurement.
{"formula": "NaAlSeS", "space_group": "Cc", "property": "refractive index and optical absorption", "method": {"name": "r²SCAN by independent particles, moved to HSE06's gap, without excitons, local fields, phonons or spin–orbit coupling", "program": "dft", "known_error": "In our tests on 54 crystals with direct gaps over 1.2 eV, it missed the refractive index measured below the gap by 3% on average, while Abbe numbers were about a quarter too high, and absorption near the edge was often only half the measured."}, "notes": ["The remaining notes are on the crystal's structure and ground state.", "The gap in r²SCAN is typically 20 to 30% too narrow, by our tests."], "structure": {"cell": {"a": 9.081, "b": 9.151, "c": 6.397, "beta": 133.08}, "sites": [["Na", "4a", 0, 0.1329, 0], ["Al", "4a", 0.014, 0.3807, 0.4935], ["Se", "4a", 0.1664, 0.1546, 0.7417], ["S", "4a", 0.103, 0.4103, 0.2421]], "relaxed_in": "r²SCAN", "starting_structure": "a calculated one from the Open Quantum Materials Database"}, "values": {"refractive_index_at_long_wavelengths": 2.06, "electronic_permittivity": 4.23, "refractive_index_at_589_nm": 2.13, "refractive_index_at_589_nm_by_polarisation": {"at 12° from c": 2.09, "along b": 2.14, "at 31° from a": 2.16}, "birefringence_at_long_wavelengths": 0.058, "birefringence_at_589_nm": 0.065, "abbe_number": 20, "onset_of_direct_absorption_at_1_per_μm_eV": 4.28, "onset_above_band_gap_eV": 0.15, "onset_of_direct_absorption_at_10_per_μm_eV": 5.11, "direct_absorption_at_589_nm_per_μm": 0, "efficiency_of_an_ideal_solar_cell_0.5_μm_thick_by_direct_absorption_percent": 0.0}, "ground_state": {"method": "r²SCAN", "program": "dft", "energy_above_hull_meV_per_atom": 1, "magnetic_order": "none"}, "notes_on_the_results": {"notes": ["Every transition is moved up by 0.36 eV, which makes the least direct gap 4.15 eV, as in HSE06. The band gap in HSE06 is 4.13 eV, and without phonons nothing is absorbed between the two.", "The transition across r²SCAN's least direct gap, at Γ, is allowed: its Kane energy 2|p|²/m is 3.58 eV, as a mean over polarisations.", "Some polarisation reaches 1 per μm at 4.17 eV, and at 4.57 eV all of them do, a spread of 0.40 eV. The first polarisation lies nearly perpendicular to the ab plane and the last along b, 90° apart.", "Up to 11 eV, the mean ε₂, smoothed by 0.1 eV, has peaks of 8.0 at 5.9 eV, 8.6 at 6.5 eV and 7.0 at 7.9 eV.", "The onsets share the error of HSE06's gap. In our tests on crystals other than halides to which it gave 4 to 6 eV, HSE06 missed 14 measured band gaps by 0.4 eV on average, nearly always too narrow, and 28 edges of absorption by as much, either way."]}, "run_times": {"this_property": ["HSE06 single point with band energies (8 atoms, 3×3×3 k-mesh, bands at 5 k-points): 15 s on 16 vCPUs (AMD EPYC).", "r²SCAN single point with independent-particle optics (8 atoms, 90 k-points, 71 bands, k·p interpolation between the k-points): 87 s on 4 vCPUs (Intel Xeon).", "r²SCAN single point with independent-particle optics (8 atoms, 90 k-points, 1 k-point for the optics, 19 empty bands): 32 s on 4 vCPUs (Intel Xeon).", "Together these used 12 vCPU-minutes."]}}